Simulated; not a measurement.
{"formula": "CsEuSiS4", "space_group": "P2_12_12_1", "property": "phonon spectrum", "method": {"name": "harmonic phonons by finite displacements in r²SCAN+rVV10", "program": "The DFT code for the forces and phonopy 4.13 for the interpolation, with our own scripts for the force constants and sums", "known_error": "In our tests of r²SCAN on magnetic insulators, mostly with a U, the highest optical frequency at Γ, without any longitudinal shift, was typically 1% from the measured one and at worst 35% (17 crystals), and the entropy, which lacks the spins' part, up to 22% too low (4)."}, "notes": ["The force constants are from frozen waves at 8 distinct wavevectors, on a superlattice that is at least 12 Å across. The softest waves were calculated again with more k-points.", "The band gap in r²SCAN+rVV10 is too small for Born charges, so the LO–TO splitting is left out near Γ, and the top of each band of modes may be too low. So may the highest frequency, and any gap between the bands may be too wide or not be real.", "The sums over the modes are given whether or not the crystal survives to each temperature, and leave out anharmonicity, thermal expansion and the spins' part.", "An instability between the calculated wavevectors could be missed, as could a weak one to a uniform strain.", "The Debye temperature is that of a Debye spectrum with the same mean frequency, and can lie far from the usual one, which rests on the sound waves.", "The dispersion's lines are in the reciprocal axes of the conventional cell, and run from Γ up to the wave that doubles the primitive cell. A point with * is interpolated, which is least sure for the lowest branches, and can make a real mode imaginary. Without the LO–TO splitting, its longitudinal modes may be too low at ζ = 0, and any interpolated point is less sure.", "Wavevectors q are in the reciprocal axes of the conventional cell.", "The remaining notes are on the crystal's structure and ground state.", "r²SCAN puts Eu's filled 4f levels too high, which narrows the gap of a compound of divalent Eu or closes it, and its volume can be 5% too small. It also binds trivalent Eu too weakly, by about 0.6 eV for each Eu atom beyond its usual error, in our test against measurement.", "Beside the open 4f shell of trivalent Ce, Eu or Yb, the gap in r²SCAN+rVV10 usually opens at the 4f levels, and was 4 to 8 times too narrow in our tests on five oxides.", "r²SCAN+rVV10 can choose the wrong magnetic order, or give one to a crystal that really has none."], "caution": "Some of these results are doubtful; see the notes after them.", "structure": {"cell": {"a": 6.466, "b": 6.761, "c": 17.56}, "sites": [["Cs", "4a", -0.0094, 0.0098, 0.0324], ["Eu", "4a", 0.2118, 0.529, 0.7254], ["Si", "4a", 0.2152, 0.0192, 0.3357], ["S", "4a", 0.0432, 0.5169, 0.0915], ["S", "4a", 0.0674, 0.7514, 0.8569], ["S", "4a", 0.1116, 0.2467, 0.8468], ["S", "4a", 0.113, 0.0689, 0.2223]], "relaxed_in": "r²SCAN+rVV10", "starting_structure": "a measured one from the Crystallography Open Database"}, "values": {"has_imaginary_modes": false, "highest_frequency_cm-1": 543, "optical_frequencies_at_gamma_cm-1": [21, 25, 31, 38, 39, 40, 42, 49, 52, 53, 56, 64, 68, 69, 76, 78, 79, 80, 82, 85, 85, 113, 114, 118, 118, 124, 126, 134, 134, 134, 135, 140, 142, 142, 142, 147, 148, 162, 162, 168, 168, 178, 178, 178, 180, 192, 192, 205, 205, 217, 217, 226, 226, 235, 236, 242, 244, 259, 260, 261, 261, 262, 262, 269, 269, 396, 397, 398, 398, 496, 497, 497, 498, 515, 515, 516, 518, 536, 536, 537, 539], "frequencies_at_zone_boundary_cm-1": {"q = (0, 0, 1/2)": [13, 13, 16, 16, 31, 31, 35, 35, 40, 40, 47, 47, 55, 55, 67, 67, 74, 74, 79, 79, 80, 80, 85, 85, 114, 114, 118, 118, 125, 125, 134, 134, 134, 134, 141, 141, 142, 142, 147, 147, 162, 162, 168, 168, 178, 178, 179, 179, 192, 192, 205, 205, 217, 217, 226, 226, 236, 236, 243, 243, 260, 260, 261, 261, 262, 262, 269, 269, 396, 396, 398, 398, 497, 497, 498, 498, 515, 515, 517, 517, 536, 536, 538, 538], "q = (1/2, 0, 0)": [32, 32, 37, 37, 40, 40, 43, 43, 46, 46, 56, 56, 59, 59, 68, 68, 74, 74, 77, 77, 84, 84, 84, 84, 108, 108, 118, 118, 124, 124, 129, 129, 138, 138, 140, 140, 148, 148, 150, 150, 153, 153, 158, 158, 179, 179, 183, 183, 197, 197, 201, 201, 222, 222, 226, 226, 238, 238, 238, 238, 260, 260, 263, 263, 269, 269, 269, 269, 395, 395, 397, 397, 498, 498, 498, 498, 511, 511, 517, 517, 541, 541, 542, 542], "q = (1/2, 0, 1/2)": [33, 33, 34, 34, 40, 40, 45, 45, 51, 51, 52, 52, 56, 56, 72, 72, 74, 74, 75, 75, 84, 84, 84, 84, 108, 108, 118, 118, 124, 124, 129, 129, 138, 138, 140, 140, 148, 148, 150, 150, 153, 153, 158, 158, 179, 179, 183, 183, 197, 197, 201, 201, 222, 222, 226, 226, 238, 238, 238, 238, 260, 260, 262, 262, 269, 269, 269, 269, 395, 395, 397, 397, 498, 498, 498, 498, 511, 511, 517, 517, 541, 541, 542, 542], "q = (0, 1/2, 0)": [33, 33, 36, 36, 46, 46, 50, 50, 54, 54, 56, 56, 59, 59, 63, 63, 66, 66, 73, 73, 75, 75, 78, 78, 124, 124, 125, 125, 130, 130, 131, 131, 136, 136, 137, 137, 149, 149, 150, 150, 172, 172, 173, 173, 183, 183, 183, 183, 202, 202, 203, 203, 221, 221, 222, 222, 236, 236, 237, 237, 260, 260, 261, 261, 263, 263, 264, 264, 394, 394, 394, 394, 500, 500, 501, 501, 520, 520, 521, 521, 537, 537, 539, 539], "q = (1/2, 1/2, 0)": [33, 33, 34, 34, 54, 54, 55, 55, 60, 60, 62, 62, 65, 65, 68, 68, 72, 72, 73, 73, 82, 82, 83, 83, 119, 119, 120, 120, 124, 124, 124, 124, 138, 138, 138, 138, 152, 152, 152, 152, 169, 169, 169, 169, 185, 185, 185, 185, 202, 202, 203, 203, 226, 226, 226, 226, 233, 233, 233, 233, 259, 259, 259, 259, 267, 267, 267, 267, 392, 392, 392, 392, 502, 502, 502, 502, 516, 516, 516, 516, 543, 543, 543, 543], "q = (0, 1/2, 1/2)": [34, 34, 36, 36, 48, 48, 48, 48, 55, 55, 56, 56, 59, 59, 62, 62, 66, 66, 72, 72, 76, 76, 78, 78, 124, 124, 125, 125, 130, 130, 131, 131, 136, 136, 137, 137, 149, 149, 150, 150, 172, 172, 173, 173, 183, 183, 183, 183, 202, 202, 203, 203, 222, 222, 222, 222, 236, 236, 236, 236, 260, 260, 260, 260, 264, 264, 264, 264, 394, 394, 394, 394, 500, 500, 501, 501, 520, 520, 520, 520, 537, 537, 539, 539], "q = (1/2, 1/2, 1/2)": [34, 34, 34, 34, 54, 54, 54, 54, 61, 61, 61, 61, 67, 67, 67, 67, 72, 72, 72, 72, 82, 82, 82, 82, 120, 120, 120, 120, 124, 124, 124, 124, 138, 138, 138, 138, 152, 152, 152, 152, 169, 169, 169, 169, 185, 185, 185, 185, 202, 202, 202, 202, 226, 226, 226, 226, 233, 233, 233, 233, 259, 259, 259, 259, 267, 267, 267, 267, 392, 392, 392, 392, 502, 502, 502, 502, 516, 516, 516, 516, 543, 543, 543, 543]}, "dispersion_cm-1": {"(ζ, 0, 0)": {"ζ = 0": [0, 0, 0, 21, 25, 31, 38, 39, 40, 42, 49, 52, 53, 56, 65, 68, 69, 76, 78, 79, 80, 82, 85, 85, 113, 114, 118, 118, 124, 126, 134, 134, 134, 135, 140, 142, 142, 142, 147, 148, 162, 162, 168, 168, 178, 179, 179, 180, 192, 192, 205, 205, 217, 217, 226, 226, 235, 236, 242, 244, 259, 260, 261, 261, 262, 262, 269, 269, 396, 397, 398, 398, 496, 497, 497, 498, 515, 515, 516, 518, 536, 536, 537, 539], "ζ = 1/4*": [21, 24, 30, 31, 35, 35, 39, 42, 49, 51, 52, 54, 54, 55, 65, 67, 71, 77, 78, 79, 80, 81, 84, 85, 110, 111, 118, 118, 123, 124, 131, 132, 132, 133, 141, 144, 146, 146, 148, 148, 158, 158, 163, 163, 179, 179, 181, 181, 194, 195, 203, 203, 219, 219, 226, 226, 235, 236, 240, 241, 259, 260, 262, 263, 266, 266, 268, 269, 396, 396, 397, 398, 497, 498, 498, 498, 512, 513, 518, 518, 538, 539, 539, 540], "ζ = 1/2": [32, 32, 37, 37, 40, 40, 43, 43, 46, 46, 56, 56, 59, 59, 68, 68, 74, 74, 77, 77, 84, 84, 84, 84, 108, 108, 118, 118, 124, 124, 129, 129, 138, 138, 140, 140, 148, 148, 150, 150, 153, 153, 158, 158, 179, 179, 183, 183, 197, 197, 201, 201, 222, 222, 226, 226, 238, 238, 238, 238, 260, 260, 263, 263, 269, 269, 269, 269, 395, 395, 397, 397, 498, 498, 498, 498, 511, 511, 517, 517, 541, 541, 542, 542]}, "(0, ζ, 0)": {"ζ = 0": [0, 0, 0, 21, 25, 31, 38, 39, 40, 42, 49, 52, 53, 56, 65, 68, 69, 76, 78, 79, 80, 82, 85, 85, 113, 114, 118, 118, 124, 126, 134, 134, 134, 135, 140, 142, 142, 142, 147, 148, 162, 162, 168, 168, 178, 179, 179, 180, 192, 192, 205, 205, 217, 217, 226, 226, 235, 236, 242, 244, 259, 260, 261, 261, 262, 262, 269, 269, 396, 397, 398, 398, 496, 497, 497, 498, 515, 515, 516, 518, 536, 536, 537, 539], "ζ = 1/4*": [22, 23, 32, 34, 38, 38, 40, 42, 43, 46, 56, 57, 58, 61, 62, 68, 68, 71, 74, 75, 76, 80, 81, 82, 116, 116, 124, 124, 124, 127, 133, 134, 134, 136, 139, 141, 147, 147, 148, 148, 166, 166, 173, 173, 177, 178, 180, 181, 197, 197, 204, 205, 218, 219, 225, 225, 235, 236, 240, 242, 259, 260, 262, 262, 262, 262, 266, 267, 395, 395, 396, 396, 498, 499, 499, 500, 517, 518, 518, 520, 536, 537, 538, 539], "ζ = 1/2": [33, 33, 36, 36, 46, 46, 50, 50, 54, 54, 56, 56, 59, 59, 63, 63, 66, 66, 73, 73, 75, 75, 78, 78, 124, 124, 125, 125, 130, 130, 131, 131, 136, 136, 137, 137, 149, 149, 150, 150, 172, 172, 173, 173, 183, 183, 183, 183, 202, 202, 203, 203, 221, 221, 222, 222, 236, 236, 237, 237, 260, 260, 261, 261, 263, 263, 264, 264, 394, 394, 394, 394, 500, 500, 501, 501, 520, 520, 521, 521, 537, 537, 539, 539]}, "(0, 0, ζ)": {"ζ = 0": [0, 0, 0, 21, 25, 31, 38, 39, 40, 42, 49, 52, 53, 56, 65, 68, 69, 76, 78, 79, 80, 82, 85, 85, 113, 114, 118, 118, 124, 126, 134, 134, 134, 135, 140, 142, 142, 142, 147, 148, 162, 162, 168, 168, 178, 179, 179, 180, 192, 192, 205, 205, 217, 217, 226, 226, 235, 236, 242, 244, 259, 260, 261, 261, 262, 262, 269, 269, 396, 397, 398, 398, 496, 497, 497, 498, 515, 515, 516, 518, 536, 536, 537, 539], "ζ = 1/4*": [7, 8, 16, 18, 22, 32, 37, 39, 40, 43, 44, 50, 54, 56, 65, 68, 71, 76, 78, 79, 80, 81, 85, 85, 113, 114, 118, 118, 124, 126, 134, 134, 134, 134, 141, 142, 142, 142, 147, 148, 162, 162, 168, 168, 178, 178, 179, 179, 192, 192, 205, 205, 217, 217, 226, 226, 235, 236, 243, 244, 259, 260, 261, 261, 262, 262, 269, 269, 396, 397, 398, 398, 496, 497, 497, 497, 515, 515, 517, 518, 536, 536, 537, 538], "ζ = 1/2": [13, 13, 16, 16, 31, 31, 35, 35, 40, 40, 47, 47, 55, 55, 67, 67, 74, 74, 79, 79, 80, 80, 85, 85, 114, 114, 118, 118, 125, 125, 134, 134, 134, 134, 141, 141, 142, 142, 147, 147, 162, 162, 168, 168, 178, 178, 179, 179, 192, 192, 205, 205, 217, 217, 226, 226, 236, 236, 243, 243, 260, 260, 261, 261, 262, 262, 269, 269, 396, 396, 398, 398, 497, 497, 498, 498, 515, 515, 517, 517, 536, 536, 538, 538]}}, "density_of_states": {"bin_width_cm-1": 40, "percent_of_modes": [6, 19, 6, 17, 10, 12, 10, 0, 0, 5, 0, 0, 9, 5]}, "mean_frequency_cm-1": 208, "mean_frequency_by_element_cm-1": {"Cs": 54, "Eu": 97, "Si": 383, "S": 230}, "debye_temperature_of_the_mean_frequency_K": 399, "widest_gap_cm-1": 123, "branch_groups": [{"branches": 24, "range_cm-1": [0, 85], "kinetic_energy_percent": {"Cs": 48, "Eu": 34, "S": 16}}, {"branches": 24, "range_cm-1": [108, 185], "kinetic_energy_percent": {"S": 74, "Eu": 14, "Si": 11}}, {"branches": 4, "range_cm-1": [192, 205], "kinetic_energy_percent": {"S": 92}}, {"branches": 4, "range_cm-1": [217, 227], "kinetic_energy_percent": {"S": 89}}, {"branches": 4, "range_cm-1": [233, 244], "kinetic_energy_percent": {"S": 89}}, {"branches": 8, "range_cm-1": [259, 269], "kinetic_energy_percent": {"S": 89}}, {"branches": 4, "range_cm-1": [392, 398], "kinetic_energy_percent": {"S": 100}}, {"branches": 4, "range_cm-1": [496, 502], "kinetic_energy_percent": {"Si": 60, "S": 40}}, {"branches": 4, "range_cm-1": [511, 521], "kinetic_energy_percent": {"Si": 62, "S": 38}}, {"branches": 4, "range_cm-1": [536, 543], "kinetic_energy_percent": {"Si": 64, "S": 36}}], "zero_point_energy_meV_per_atom": 38.6, "vibrational_free_energy_meV_per_atom": {"50 K": 38, "100 K": 33, "200 K": 13, "298 K": -18, "600 K": -151, "1000 K": -386}, "vibrational_entropy_J_per_K_mol_atoms": {"50 K": 5.4, "100 K": 13.1, "200 K": 25.2, "298 K": 33.7, "600 K": 50.0, "1000 K": 62.5}, "isochoric_heat_capacity_J_per_K_mol_atoms": {"50 K": 8.0, "100 K": 14.4, "200 K": 20.1, "298 K": 22.3, "600 K": 24.2, "1000 K": 24.7}, "isochoric_specific_heat_at_298_K_J_per_g_K": 0.354, "mean_on_site_force_constant_N_per_m": {"Cs": 27, "Eu": 108, "Si": 295, "S": 129}, "rms_displacement_along_one_axis_at_298_K_Å": {"Cs": 0.166, "Eu": 0.11, "Si": 0.106, "S": 0.12}, "rms_displacement_along_one_axis_at_0_K_Å": {"Cs": 0.052, "Eu": 0.039, "Si": 0.05, "S": 0.056}, "rms_displacement_by_axis_at_298_K_Å": {"Cs": {"a": 0.213, "b": 0.145, "c": 0.128}, "Eu": {"a": 0.103, "b": 0.11, "c": 0.116}, "Si": {"a": 0.103, "b": 0.104, "c": 0.111}, "S": {"a": 0.119, "b": 0.12, "c": 0.121}}}, "ground_state": {"method": "r²SCAN+rVV10", "program": "dft", "energy_above_hull_meV_per_atom": 0, "magnetic_order": "ferromagnetic", "kind_of_order_is_decided_in_this_method": false}, "notes_on_the_results": {"notes": ["With so small a gap the electrons are smeared by 0.15 eV, as a metal's are, which can put some of them across it.", "The zone's boundary is listed only where a wave doubles the cell. The softest mode there has 37% of its kinetic energy on Eu, 31% on S and 25% on Cs, and moves the atoms mostly along a.", "The forces are those of its calculated ferromagnetic order at 0 K.", "The remaining notes are on the crystal's structure and ground state.", "Learned potentials relaxed some other structures of this formula and put them higher, and DFT didn't calculate them, so one may still be lower.", "Its Eu has a moment of about 6 μB, which marks it as trivalent, or nearly so. The real trivalent ion has no moment in its ground state, since its orbital moment, which is left out here, cancels its spin. r²SCAN+rVV10 also puts its one empty majority-spin 4f level at or just above the Fermi level, which closes any real gap or makes it far too narrow.", "The magnetic order is undecided, since the lowest states are too close to rank with confidence."]}, "run_times": {"this_property": ["r²SCAN+rVV10 single point, 213 runs (spin-polarised): from 49 s (28 atoms, 64 k-points) to 5.1 min (56 atoms, 64 k-points) on 16 vCPUs (AMD EPYC), summing to 8.9 h.", "phonopy, phonon spectrum and thermal properties from given force constants (28 atoms): 2 s on 4 vCPUs (Intel Xeon).", "phonopy, phonon density of states from given force constants (28 atoms): 3 s on 4 vCPUs (AMD EPYC).", "phonopy, phonon dispersion from given force constants (28 atoms): 3 s on 4 vCPUs (AMD EPYC).", "Together these used 143 vCPU-hours."]}}